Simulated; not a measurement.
{"material": "amorphous SiO₂/largely crystalline HfO₂ with an oxide layer of Zr", "family": "dipole layers between amorphous silica and largely crystalline hafnia", "design": {"dopant": "Zr", "codopant": null, "share": 50}, "added_cations_1e14_per_cm2": {"Zr": 7.26}, "method": "Learned potentials made this structure. NEP89 quenched the two films, and PET-MAD relaxed them, and then, with every mass set to 25 u, melted the middle of the stack at 5000 K, held it at 3200 K for 4.5 ps, cooled it to 1400 K in 9 ps and then to 100 K, and relaxed it. r²SCAN at 500 eV (PAW, Γ point, dipole correction) then relaxed it for up to 12 steps, towards 0.12 eV/Å. Atoms tagged 0 stayed where the potentials put them, and those tagged 2 moved as one body. The undoped stacks' and crystalline oxides' values were calculated beforehand in the DFT code, with the same PAW files. A threshold shift is the vacuum step of a blank, which is the same stack with a layer of HfO₂, less this stack's.", "check_against_measurements": "This method missed its check: for six elements, differences between mean shifts were 0.32 V off, where 0.25 was allowed and predicting no change gives 0.44. That supports a large change's direction, and not its size. The other quantities are unchecked. No measured shift was compared for Zr.", "limits": "There is no silicon channel, gate metal or fixed charge, and the layer was put at the interface by hand. The potentials have no explicit long-range electrostatics. PET-MAD's energies favour large dipoles more than r²SCAN's do, so it probably exaggerates differences between layers. The slab's free faces can set its gap. The melt's height is fixed by an assumed volume for each oxide, which the added thickness mostly repeats.", "note": "This is one small glass. Its step scatters from glass to glass by 0.6 to 1.2 V, depending on the layer, so only the mean of many is a prediction. A state's shares are as the DFT code divides it among the atoms, and another division would give other shares.", "zero_of_the_shifts": "The blank only adds HfO₂ to HfO₂, which should shift nothing, yet its vacuum step lies 0.26 ± 0.05 V from that of the stack with no layer, for an unknown cause. So the zero of these shifts is unsure by about that much, and those from the blank were mostly more negative than the measured ones. This layer's mean shift is negative from the blank and positive from the stack with no layer, so the calculation doesn't show which way it moves a threshold.", "threshold_shift_of_all_cells_V": {"mean": -0.075, "standard_error": 0.065, "cells": 125, "mean_from_the_stack_with_no_layer": 0.199}, "r2SCAN": {"vacuum_step_hafnia_less_silica_eV": -2.257, "slab_gap_eV": 3.965, "highest_filled_state_shares": {"O": 0.94, "Si": 0.01, "Hf": 0.02, "Zr": 0.03}, "lowest_empty_state_shares": {"O": 0.39, "Si": 0.0, "Hf": 0.57, "Zr": 0.04}, "threshold_shift_V": 0.862, "largest_force_left_eV_per_angstrom": 0.045, "dopants": {"Zr": {"effective_coordination_number": 5.37, "oxygen_bond_angstrom": 2.089, "share_of_its_oxygens_on_Si": 0.32, "share_of_its_oxygens_on_Hf": 0.61}}, "Si_O_Si_bridges": 42, "oxygens_on_one_Si": 12, "O_O_bonds": 0}, "structure_from_the_learned_potentials": {"cell_angstrom": [10.5, 10.5, 29.0], "elements": "O O Si O Si O O O O O Si Si O O O O O O O Si O O Si O O O O O Si O O O O Si O Si O Si O O Si O O O Si O O O Si O Si Si Si Si Si O O O O O O O O O Si Si Si Si O Si O Si O O O Hf O O O O O O O Hf Hf O O O O O Hf Hf O O O O O O Hf Hf O O Hf O Hf O O Hf Hf O Hf Hf O O Hf O Hf O O Hf O O O O O O Hf O Hf O O Hf O O O Hf O Hf Hf O O Hf Hf O O O O O Zr O O O O O Zr O O O Zr O O Zr Zr Zr O Zr Zr O", "tags": "111011001000011111000100110010101011101010011011010000000011000001111111212212121112222111212211112111111221122112221222212122221122111211222112111111111111111111111111", "positions_angstrom": [[3.102, 1.854, 12.655], [10.35, 4.227, 9.461], [1.263, 0.651, 9.121], [2.556, 7.418, 8.546], [2.053, 9.913, 16.782], [6.362, 2.089, 12.395], [2.048, 0.667, 7.719], [3.734, 3.728, 5.786], [1.324, 9.62, 9.653], [0.396, 8.59, 7.502], [4.088, 7.032, 8.196], [5.14, 9.681, 6.667], [4.251, 5.845, 7.109], [6.694, 1.576, 17.482], [4.914, 10.058, 13.624], [8.81, 1.919, 13.296], [0.23, 7.287, 9.693], [0.571, 5.706, 11.703], [7.866, 5.01, 7.397], [4.957, 4.532, 6.47], [5.914, 10.472, 7.869], [8.16, 10.498, 9.226], [1.022, 4.642, 8.36], [4.654, 8.32, 7.406], [8.493, 2.1, 10.718], [6.441, 8.732, 9.989], [7.579, 8.41, 7.698], [7.849, 2.363, 8.136], [10.071, 1.02, 13.778], [9.134, 9.117, 5.625], [4.134, 1.37, 17.85], [1.551, 3.405, 7.448], [7.11, 4.426, 9.735], [1.189, 8.236, 8.85], [7.891, 4.209, 12.189], [10.165, 6.948, 11.158], [5.182, 7.479, 14.061], [7.139, 3.821, 8.216], [4.543, 8.281, 11.681], [9.204, 5.132, 5.254], [0.92, 4.488, 10.728], [6.347, 9.361, 5.592], [3.873, 10.435, 5.994], [2.095, 4.87, 9.604], [4.284, 8.576, 13.264], [7.524, 7.031, 5.51], [6.332, 6.334, 11.503], [0.844, 2.927, 20.141], [2.306, 0.413, 6.136], [2.058, 1.429, 10.286], [7.704, 5.474, 5.848], [7.001, 9.549, 8.692], [0.225, 5.644, 5.641], [2.143, 3.384, 5.906], [7.676, 8.526, 6.072], [5.615, 3.677, 7.687], [6.231, 4.824, 5.442], [2.024, 1.841, 5.402], [4.867, 6.701, 9.53], [10.298, 1.32, 8.918], [0.423, 7.21, 5.185], [0.58, 5.734, 7.235], [1.295, 9.807, 5.47], [1.266, 4.502, 5.077], [0.193, 8.676, 5.91], [5.588, 7.544, 10.707], [7.51, 5.306, 11.041], [8.721, 1.502, 9.244], [8.708, 6.356, 10.849], [7.886, 2.574, 12.141], [1.089, 3.276, 11.751], [1.73, 1.796, 11.829], [9.182, 6.899, 22.088], [0.334, 1.76, 14.98], [7.432, 9.652, 23.862], [5.685, 8.363, 23.482], [3.875, 8.27, 20.159], [2.187, 4.38, 21.899], [7.511, 5.716, 20.341], [3.936, 1.969, 23.921], [5.942, 4.303, 17.554], [7.843, 8.325, 19.757], [4.586, 3.161, 19.486], [9.189, 3.121, 23.487], [0.434, 0.536, 22.388], [5.69, 4.371, 21.902], [0.438, 1.97, 23.916], [3.93, 5.541, 20.29], [10.355, 8.22, 19.9], [0.66, 0.16, 20.154], [9.183, 8.364, 23.481], [9.15, 9.938, 19.646], [3.93, 9.654, 23.856], [7.434, 7.212, 23.909], [7.428, 5.693, 15.807], [3.894, 0.677, 20.312], [2.207, 3.116, 18.235], [9.169, 3.683, 15.92], [7.434, 5.78, 22.382], [5.358, 0.116, 16.51], [7.283, 3.124, 19.58], [2.431, 3.431, 15.766], [3.699, 7.098, 18.394], [0.959, 9.096, 15.934], [1.804, 8.635, 20.08], [3.931, 7.214, 23.908], [3.934, 4.409, 23.854], [2.103, 4.692, 19.619], [9.45, 3.612, 19.873], [0.43, 9.655, 23.853], [3.933, 5.783, 22.382], [5.858, 8.675, 19.952], [3.505, 10.0, 16.08], [7.438, 1.967, 23.923], [3.935, 0.536, 22.394], [0.436, 4.41, 23.85], [5.798, 4.798, 19.582], [5.688, 9.622, 21.904], [2.185, 6.902, 22.084], [5.689, 3.118, 23.489], [2.187, 1.65, 22.1], [7.372, 0.395, 20.277], [5.684, 6.896, 22.092], [0.105, 5.394, 20.176], [2.182, 9.626, 21.898], [9.187, 4.375, 21.899], [2.187, 3.121, 23.484], [5.687, 1.646, 22.107], [9.404, 5.837, 16.088], [9.553, 2.443, 18.193], [9.185, 1.65, 22.103], [7.436, 0.533, 22.395], [8.825, 4.905, 18.303], [9.612, 10.05, 14.311], [5.675, 6.887, 18.77], [2.183, 8.366, 23.478], [2.692, 8.545, 13.53], [5.735, 1.479, 19.345], [0.433, 5.785, 22.377], [7.439, 4.408, 23.857], [9.178, 9.625, 21.902], [9.052, 6.724, 19.346], [7.791, 3.301, 17.342], [0.435, 7.214, 23.904], [3.76, 7.164, 16.407], [9.423, 7.471, 14.912], [2.383, 9.173, 18.251], [0.637, 0.816, 12.538], [0.548, 2.838, 16.595], [1.896, 6.747, 19.223], [5.583, 9.888, 18.483], [5.056, 1.902, 15.406], [9.213, 10.093, 17.742], [10.316, 8.13, 12.21], [0.75, 8.225, 13.98], [3.344, 5.14, 17.859], [9.143, 7.34, 17.44], [0.706, 5.015, 16.861], [2.229, 1.39, 19.267], [6.874, 9.37, 15.965], [1.47, 0.853, 17.373], [8.85, 9.106, 16.049], [2.44, 5.505, 15.787], [5.583, 6.37, 15.601], [1.203, 6.336, 14.539], [4.83, 1.491, 13.458], [4.108, 3.249, 17.02], [4.427, 4.831, 15.303]]}, "structure_after_r2SCAN": {"cell_angstrom": [10.5, 10.5, 29.0], "elements": "O O Si O Si O O O O O Si Si O O O O O O O Si O O Si O O O O O Si O O O O Si O Si O Si O O Si O O O Si O O O Si O Si Si Si Si Si O O O O O O O O O Si Si Si Si O Si O Si O O O Hf O O O O O O O Hf Hf O O O O O Hf Hf O O O O O O Hf Hf O O Hf O Hf O O Hf Hf O Hf Hf O O Hf O Hf O O Hf O O O O O O Hf O Hf O O Hf O O O Hf O Hf Hf O O Hf Hf O O O O O Zr O O O O O Zr O O O Zr O O Zr Zr Zr O Zr Zr O", "tags": "111011001000011111000100110010101011101010011011010000000011000001111111212212121112222111212211112111111221122112221222212122221122111211222112111111111111111111111111", "positions_angstrom": [[3.254, 1.963, 12.511], [10.37, 4.239, 9.485], [1.257, 0.646, 9.106], [2.556, 7.418, 8.546], [2.116, 10.135, 16.77], [6.518, 2.022, 12.377], [2.048, 0.667, 7.719], [3.734, 3.728, 5.786], [1.332, 9.624, 9.655], [0.396, 8.59, 7.502], [4.088, 7.032, 8.196], [5.14, 9.681, 6.667], [4.251, 5.845, 7.109], [6.65, 2.069, 17.362], [4.874, 10.064, 13.564], [8.985, 2.069, 13.288], [0.233, 7.3, 9.704], [0.601, 5.745, 11.713], [7.866, 5.01, 7.397], [4.957, 4.532, 6.47], [5.914, 10.472, 7.869], [8.142, 10.505, 9.254], [1.022, 4.642, 8.36], [4.654, 8.32, 7.406], [8.604, 2.121, 10.705], [6.42, 8.737, 9.99], [7.579, 8.41, 7.698], [7.849, 2.363, 8.136], [10.235, 1.174, 13.786], [9.134, 9.117, 5.625], [4.188, 1.59, 17.817], [1.551, 3.405, 7.448], [7.126, 4.431, 9.733], [1.189, 8.236, 8.85], [7.921, 4.231, 12.174], [10.185, 6.979, 11.175], [5.34, 7.537, 14.116], [7.139, 3.821, 8.216], [4.531, 8.214, 11.72], [9.204, 5.132, 5.254], [0.961, 4.539, 10.724], [6.347, 9.361, 5.592], [3.873, 10.435, 5.994], [2.113, 4.91, 9.583], [4.328, 8.532, 13.305], [7.524, 7.031, 5.51], [6.351, 6.336, 11.492], [0.895, 3.234, 20.06], [2.306, 0.413, 6.136], [2.052, 1.471, 10.235], [7.704, 5.474, 5.848], [7.001, 9.549, 8.692], [0.225, 5.644, 5.641], [2.143, 3.384, 5.906], [7.676, 8.526, 6.072], [5.615, 3.677, 7.687], [6.231, 4.824, 5.442], [2.024, 1.841, 5.402], [4.859, 6.699, 9.535], [10.292, 1.291, 8.86], [0.423, 7.21, 5.185], [0.58, 5.734, 7.235], [1.295, 9.807, 5.47], [1.266, 4.502, 5.077], [0.193, 8.676, 5.91], [5.585, 7.536, 10.709], [7.534, 5.323, 11.028], [8.732, 1.498, 9.229], [8.73, 6.382, 10.872], [8.002, 2.605, 12.121], [1.185, 3.347, 11.757], [1.836, 1.874, 11.776], [9.275, 7.199, 22.047], [0.484, 1.895, 15.005], [7.526, 9.952, 23.821], [5.778, 8.663, 23.441], [3.982, 8.554, 20.129], [2.28, 4.679, 21.858], [7.629, 6.003, 20.3], [4.029, 2.269, 23.88], [6.0, 4.752, 17.509], [7.94, 8.632, 19.741], [4.732, 3.45, 19.348], [9.282, 3.421, 23.446], [0.527, 0.835, 22.347], [5.784, 4.671, 21.861], [0.531, 2.269, 23.874], [4.006, 5.814, 20.23], [10.452, 8.524, 19.839], [0.754, 0.455, 20.131], [9.276, 8.664, 23.44], [9.256, 10.251, 19.606], [4.023, 9.954, 23.815], [7.527, 7.512, 23.868], [7.642, 5.657, 15.838], [4.018, 0.989, 20.283], [2.361, 3.344, 18.21], [9.465, 3.964, 15.86], [7.527, 6.08, 22.341], [5.385, 0.39, 16.485], [7.36, 3.455, 19.519], [2.513, 3.694, 15.778], [3.808, 7.359, 18.385], [1.023, 9.286, 15.954], [1.903, 8.906, 20.054], [4.025, 7.514, 23.867], [4.027, 4.709, 23.813], [2.112, 4.985, 19.503], [9.486, 3.916, 19.799], [0.523, 9.955, 23.812], [4.026, 6.082, 22.341], [5.957, 8.99, 19.92], [3.555, 10.224, 16.048], [7.532, 2.267, 23.882], [4.028, 0.835, 22.353], [0.529, 4.71, 23.809], [5.894, 5.109, 19.555], [5.781, 9.922, 21.863], [2.278, 7.202, 22.043], [5.782, 3.418, 23.448], [2.28, 1.95, 22.059], [7.496, 0.73, 20.24], [5.777, 7.196, 22.051], [0.16, 5.71, 20.137], [2.275, 9.925, 21.857], [9.28, 4.674, 21.858], [2.28, 3.421, 23.443], [5.781, 1.946, 22.066], [9.686, 6.088, 16.063], [9.577, 2.762, 18.124], [9.278, 1.95, 22.062], [7.529, 0.833, 22.354], [8.923, 5.222, 18.24], [9.739, 10.206, 14.289], [5.791, 7.208, 18.757], [2.276, 8.666, 23.437], [2.747, 8.382, 13.653], [5.885, 1.795, 19.268], [0.527, 6.084, 22.336], [7.532, 4.708, 23.816], [9.272, 9.925, 21.861], [9.147, 7.041, 19.299], [7.888, 3.769, 17.171], [0.528, 7.514, 23.863], [3.922, 7.351, 16.392], [9.362, 7.726, 14.884], [2.505, 9.411, 18.228], [0.808, 0.895, 12.574], [0.677, 3.031, 16.603], [1.993, 7.045, 19.205], [5.746, 10.219, 18.457], [5.064, 2.051, 15.285], [9.262, 10.393, 17.714], [10.367, 8.164, 12.226], [0.724, 8.375, 14.011], [3.423, 5.404, 17.826], [9.239, 7.626, 17.388], [0.895, 5.281, 17.102], [2.348, 1.654, 19.249], [6.938, 9.686, 15.947], [1.538, 1.068, 17.387], [8.888, 9.356, 16.043], [2.55, 5.737, 15.838], [5.764, 6.437, 15.672], [0.983, 6.458, 14.805], [4.92, 1.494, 13.372], [4.252, 3.49, 17.021], [4.537, 4.99, 15.312]]}, "run_times": ["melt and quench of 2 cells with the learned potential PET-MAD, 64 runs (168 atoms): 2,068 to 5,684 s each on 4 vCPUs (AMD EPYC, Intel Xeon).", "r²SCAN relaxation, 127 runs (168 atoms): 86 to 1,013 s each on 16 vCPUs (AMD EPYC, Intel Xeon).", "HSE06 single point, 4 runs (168 atoms): 453 to 601 s each on 16 vCPUs (AMD EPYC)."]}